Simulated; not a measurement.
{"formula": "Ru4Zn2SnGe", "space_group": "P4/mmm", "property": "magnetic ground state among collinear orders", "method": {"name": "r²SCAN", "program": "dft", "known_error": "On metals with no moment on V to Ni or in an f shell in our tests, it told rightly whether a magnet has a net moment or is an antiferromagnet in 4 of 7, gave moments to 7 of 18 that have no magnetic order, and made weak magnets' moments several times too large. Its competing phases and elements may have used any of our builds. Put on one zero, their energies agreed within 0.13 meV per atom in nine of ten, but about one magnetic run in fifty ended in another state."}, "notes": ["The moments are spins alone, and a site's is that within a sphere whose radius is about 0.4 of its atom's shortest bond.", "The values with spin–orbit coupling rest on a further run, with no atom moved and the spins started along c. All the others leave it out."], "caution": "Some of these results are doubtful; see the notes after them.", "values": {"magnetic_order": "ferromagnetic", "kind_of_order_is_decided_in_this_method": false, "net_moment_μB_per_formula_unit": 1.03, "magnetisation_T": 0.11, "site_moments_μB": {"Ru": 0.25}, "spin_polarisation_at_fermi_level_percent": -38, "with_spin_orbit": {"sizes_of_spin_moments_μB": {"Ru": 0.25}, "net_spin_moment_μB_per_formula_unit": 1.01}, "without_it_on_the_same_k_points": {"sizes_of_spin_moments_μB": {"Ru": 0.25}, "net_spin_moment_μB_per_formula_unit": 1.03}, "list_of_orders": [{"order": "parallel spins", "energy_meV_per_magnetic_atom": 0}, {"order": "no moments", "energy_meV_per_magnetic_atom": 2.3}]}, "structure": {"cell": {"a": 4.296, "c": 6.129}, "sites": [["Ru", "4i", 0, 0.5, 0.2359], ["Zn", "1a", 0, 0, 0], ["Zn", "1d", 0.5, 0.5, 0.5], ["Sn", "1b", 0, 0, 0.5], ["Ge", "1c", 0.5, 0.5, 0]], "relaxed_in": "r²SCAN", "starting_structure": "a calculated one from the Open Quantum Materials Database"}, "ground_state": {"method": "r²SCAN", "program": "dft", "energy_above_hull_meV_per_atom": 65}, "notes_on_the_results": {"notes": ["By their coarse meshes of k-points, the list's energies can be several meV off.", "The polarisation is averaged over about 0.1 eV, and is negative since it favours the minority spin.", "The magnetic order is undecided, since the lowest states are too close to rank with confidence. One of them has no moments, and the values are for another. DFT often gives a metal weak moments that the real one lacks, so this one's may not be real.", "This is the lowest state found from 14 collinear starts. The list's distances and energies, per Ru, are from rougher runs with fewer k-points, on the structure relaxed from parallel spins. With the full k-points, and relaxed only where that promised a gain, the best other state lies 3.2 meV per Ru higher."]}}